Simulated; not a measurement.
{"formula": "Sr2CaAs2", "space_group": "Ibam", "property": "infrared spectrum", "method": {"name": "r²SCAN+rVV10, from the harmonic vibrations at Γ and the Born charges, with the response to a field in r²SCAN", "program": "dft", "known_error": "In our tests of r²SCAN on 200 measured infrared and Raman lines of 41 crystals, half of the frequencies were within 1.6% and nine in ten within 7%, soft ones worst, but no intensity was compared with a measurement."}, "notes": ["By symmetry, the optical modes are 4Ag + 5B1g + 3B2g + 3B3g, seen in Raman spectra alone; 2B1u + 4B2u + 4B3u, seen in infrared spectra alone; and 2Au, seen in neither.", "Only a few kinds of bond are examined in naming a mode's motion, so it may also stretch others.", "The lines are at their harmonic, transverse frequencies. Stability away from Γ wasn't calculated. Intensities are areas, averaged over directions and for a mole of the formula as it's written. A relative one has the largest as 100, and is null where symmetry forbids the line. Brackets give the direction of the field that is absorbed. Only the main shares of the kinetic energy are given.", "The remaining notes are on the crystal's structure and ground state.", "The gap in r²SCAN+rVV10 is typically 20 to 30% too narrow, by our tests."], "caution": "Some of these results are doubtful; see the notes after them.", "structure": {"cell": {"a": 7.843, "b": 12.168, "c": 6.66}, "sites": [["Sr", "8j", 0.1412, 0.3538, 0], ["Ca", "4a", 0, 0, 0.25], ["As", "8j", 0.2485, 0.1109, 0]], "relaxed_in": "r²SCAN+rVV10", "starting_structure": "a calculated one from the Alexandria database"}, "values": {"infrared_active_lines": 10, "strongest_line_cm-1": 141, "its_intensity_km_per_mol": 281, "total_intensity_km_per_mol": 1281, "highest_polar_longitudinal_frequency_cm-1": 262, "lines": [{"frequency_cm-1": 53, "symmetry": "B3g", "relative_intensity": null, "raman_active": true, "kinetic_energy": "Sr 94%", "motion": "stretches Sr–As"}, {"frequency_cm-1": 55, "symmetry": "B1u (∥ c)", "relative_intensity": 89, "raman_active": false, "kinetic_energy": "Sr 52%, As 41%", "motion": "stretches Sr–As"}, {"frequency_cm-1": 70, "symmetry": "B2g", "relative_intensity": null, "raman_active": true, "kinetic_energy": "As 44%, Sr 29%, Ca 27%", "motion": "stretches Sr–As"}, {"frequency_cm-1": 93, "symmetry": "B3u (∥ a)", "relative_intensity": 1, "raman_active": false, "kinetic_energy": "Sr 78%, As 18%"}, {"frequency_cm-1": 95, "symmetry": "Au", "relative_intensity": null, "raman_active": false, "kinetic_energy": "Sr 100%"}, {"frequency_cm-1": 100, "symmetry": "Ag", "relative_intensity": null, "raman_active": true, "kinetic_energy": "Sr 60%, As 40%"}, {"frequency_cm-1": 100, "symmetry": "B3g", "relative_intensity": null, "raman_active": true, "kinetic_energy": "As 84%"}, {"frequency_cm-1": 102, "symmetry": "B1g", "relative_intensity": null, "raman_active": true, "kinetic_energy": "Sr 78%, As 22%"}, {"frequency_cm-1": 106, "symmetry": "B2g", "relative_intensity": null, "raman_active": true, "kinetic_energy": "Sr 66%, As 33%"}, {"frequency_cm-1": 106, "symmetry": "B2u (∥ b)", "relative_intensity": 0, "raman_active": false, "kinetic_energy": "Sr 72%, Ca 19%"}, {"frequency_cm-1": 112, "symmetry": "Ag", "relative_intensity": null, "raman_active": true, "kinetic_energy": "Sr 94%"}, {"frequency_cm-1": 117, "symmetry": "B1g", "relative_intensity": null, "raman_active": true, "kinetic_energy": "Sr 73%, As 25%"}, {"frequency_cm-1": 123, "symmetry": "B2u (∥ b)", "relative_intensity": 0, "raman_active": false, "kinetic_energy": "As 71%, Sr 22%"}, {"frequency_cm-1": 129, "symmetry": "Au", "relative_intensity": null, "raman_active": false, "kinetic_energy": "As 100%", "motion": "stretches Sr–As"}, {"frequency_cm-1": 130, "symmetry": "B1g", "relative_intensity": null, "raman_active": true, "kinetic_energy": "As 75%, Sr 23%", "motion": "stretches Sr–As"}, {"frequency_cm-1": 141, "symmetry": "B3u (∥ a)", "relative_intensity": 100, "raman_active": false, "kinetic_energy": "Sr 50%, As 48%", "motion": "stretches Sr–As"}, {"frequency_cm-1": 152, "symmetry": "B3u (∥ a)", "relative_intensity": 1, "raman_active": false, "kinetic_energy": "As 78%, Sr 21%", "motion": "stretches Sr–As"}, {"frequency_cm-1": 153, "symmetry": "B2u (∥ b)", "relative_intensity": 86, "raman_active": false, "kinetic_energy": "Sr 52%, As 43%", "motion": "stretches Sr–As"}, {"frequency_cm-1": 153, "symmetry": "B1g", "relative_intensity": null, "raman_active": true, "kinetic_energy": "As 73%, Sr 25%", "motion": "stretches Sr–As"}, {"frequency_cm-1": 154, "symmetry": "Ag", "relative_intensity": null, "raman_active": true, "kinetic_energy": "As 64%, Sr 36%", "motion": "stretches Sr–As"}, {"frequency_cm-1": 158, "symmetry": "B2g", "relative_intensity": null, "raman_active": true, "kinetic_energy": "Ca 71%, As 23%", "motion": "stretches Ca–As and Sr–As"}, {"frequency_cm-1": 173, "symmetry": "Ag", "relative_intensity": null, "raman_active": true, "kinetic_energy": "As 91%", "motion": "stretches Sr–As"}, {"frequency_cm-1": 191, "symmetry": "B1u (∥ c)", "relative_intensity": 68, "raman_active": false, "kinetic_energy": "Ca 82%, As 18%", "motion": "stretches Ca–As"}, {"frequency_cm-1": 203, "symmetry": "B2u (∥ b)", "relative_intensity": 43, "raman_active": false, "kinetic_energy": "Ca 57%, As 36%", "motion": "stretches Ca–As"}, {"frequency_cm-1": 205, "symmetry": "B3g", "relative_intensity": null, "raman_active": true, "kinetic_energy": "Ca 85%", "motion": "stretches Ca–As"}, {"frequency_cm-1": 239, "symmetry": "B3u (∥ a)", "relative_intensity": 67, "raman_active": false, "kinetic_energy": "Ca 82%", "motion": "stretches Ca–As"}, {"frequency_cm-1": 283, "symmetry": "B1g", "relative_intensity": null, "raman_active": true, "kinetic_energy": "Ca 94%", "motion": "stretches Ca–As"}]}, "ground_state": {"method": "r²SCAN+rVV10", "program": "dft", "energy_above_hull_meV_per_atom": 56, "magnetic_order": "none"}, "notes_on_the_results": {"notes": ["The second strongest line, at 55 cm⁻¹, is 89% as strong as the strongest, so a small error could make them change places.", "The Born charges, as means over directions and each element's atoms, are 2.27 for Sr, 1.59 for Ca and −3.06 for As. A line's dipole needn't follow from the mean Born charges, since their principal values run from 1.06 to 2.06 for Ca.", "The remaining notes are on the crystal's structure and ground state.", "Learned potentials relaxed some other structures of this formula and put them higher, and DFT didn't calculate them, so one may still be lower."]}, "run_times": {"this_property": ["r²SCAN+rVV10 finite-difference Γ-point phonons with their ground state (10 atoms, 48 k-points): 43 s on 16 vCPUs (AMD EPYC).", "r²SCAN DFPT permittivity and Born charges with their ground state (10 atoms, 48 k-points, further k-points of its own for the field's response): 40 s on 16 vCPUs (AMD EPYC).", "Together these used 22 vCPU-minutes."]}}